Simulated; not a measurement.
{"formula": "K2MnP2O7", "space_group": "P2_1/c", "property": "refractive index and optical absorption", "method": {"name": "r²SCAN+U by independent particles, moved to HSE06's gap, without excitons, local fields, phonons or spin–orbit coupling", "program": "dft", "known_error": "We have no test on magnets, and in our tests on 54 other crystals with direct gaps over 1.2 eV, it missed the refractive index measured below the gap by 3% on average."}, "notes": ["In a magnet one shift for all transitions is crude, and those within an ion's own shell, which colour many such crystals, are missing.", "The onsets share the error of HSE06's gap. We have no test on such salts of divalent manganese, and in our tests on ten ionic halides without moments, to which it gave 4 to 6 eV, HSE06 was 1.1 to 2.6 eV narrower than the measured band gap.", "The remaining notes are on the crystal's structure and ground state.", "In our tests on oxides of divalent Mn or Ni, the gap in r²SCAN with a U was mostly too narrow, by up to 1.8 eV.", "r²SCAN+U can choose the wrong magnetic order, or give one to a crystal that really has none."], "values": {"refractive_index_at_long_wavelengths": 1.61, "electronic_permittivity": 2.59, "refractive_index_at_589_nm": 1.62, "refractive_index_at_589_nm_by_polarisation": {"perpendicular to the ab plane": 1.61, "along b": 1.63, "along a": 1.63}, "birefringence_at_long_wavelengths": 0.024, "birefringence_at_589_nm": 0.025, "abbe_number": 73, "onset_of_direct_absorption_at_1_per_μm_eV": 6.71, "onset_above_band_gap_eV": 0.93, "onset_of_direct_absorption_at_10_per_μm_eV": 7.89, "direct_absorption_at_589_nm_per_μm": 0, "efficiency_of_an_ideal_solar_cell_0.5_μm_thick_by_direct_absorption_percent": 0.0}, "structure": {"cell": {"a": 9.573, "b": 5.532, "c": 13.832, "beta": 117.54}, "sites": [["K", "4e", 0.0063, 0.2318, 0.1352], ["K", "4e", 0.4643, 0.2249, 0.322], ["Mn", "4e", 0.2683, 0.2409, 0.5196], ["P", "4e", 0.1687, 0.7405, 0.1388], ["P", "4e", 0.3277, 0.7224, 0.3799], ["O", "4e", 0.0086, 0.2299, 0.4314], ["O", "4e", 0.1854, 0.7004, 0.7598], ["O", "4e", 0.2455, 0.5449, 0.614], ["O", "4e", 0.2508, 0.5011, 0.146], ["O", "4e", 0.283, 0.0311, 0.8984], ["O", "4e", 0.3127, 0.5898, 0.9539], ["O", "4e", 0.4789, 0.7322, 0.3699]], "relaxed_in": "r²SCAN+U (U = 1.7 eV on Mn)", "starting_structure": "a calculated one from the Materials Project"}, "ground_state": {"method": "r²SCAN+U", "program": "dft", "energy_above_hull_meV_per_atom": 0, "magnetic_order": "antiferromagnetic"}, "notes_on_the_results": {"notes": ["Every transition is moved up by 1.01 eV, which makes the least direct gap 5.79 eV, as in HSE06. That is also its band gap, to within 0.02 eV.", "The transition across r²SCAN+U's least direct gap, at Γ, is forbidden or nearly so: its Kane energy 2|p|²/m is under 0.01 eV. The first transition at that point whose mean Kane energy is 1 eV or more lies 2.28 eV higher.", "Direct absorption that is under 1 per μm, but can still matter in a thick piece, begins at the least direct gap of 5.79 eV.", "The polarisations' onsets lie close together: their spread, from where one reaches 1 per μm to where all do, is 0.08 eV.", "Up to 13 eV, the mean ε₂, smoothed by 0.1 eV, has a peak of 2.9 at 11.4 eV."]}, "run_times": {"this_property": ["HSE06 single point with band energies (48 atoms, 12 k-points, bands at 6 k-points, spin-polarised): 92 s on 32 vCPUs (AMD EPYC).", "r²SCAN+U single point with independent-particle optics (48 atoms, 80 k-points, 330 bands, k·p interpolation between the k-points, spin-polarised): 6.0 min on 16 vCPUs (AMD EPYC).", "r²SCAN+U single point with independent-particle optics (48 atoms, 80 k-points, 1 k-point for the optics, 109 empty bands, spin-polarised): 4.3 min on 16 vCPUs (AMD EPYC).", "Together these used 3.6 vCPU-hours."]}}